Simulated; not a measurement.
{"formula": "BaPd2PtGa4", "space_group": "R-3m", "property": "orbital make-up of the electronic states", "method": {"name": "r²SCAN, with Löwdin's projections of the states", "program": "our DFT code", "known_error": "In our tests on 61 crystals, our DFT code and VASP agreed within 0.05 eV on a centre and 1 point on a share nine times in ten, but another choice of orbitals often changes a share by 10 to 60% of itself, and typically moves a centre by 0.1 eV, or by 0.3 for an early metal's d and 0.7 for a metal's p."}, "notes": ["Our DFT code projects the states on free atoms' orbitals, made orthogonal by Löwdin's method, and our own script averages over energy, so counts and shares are approximate.", "A shell's centre is the mean energy of the middle 80% of its filled states, over all its element's atoms, and its marks are the means around their 10% and 90% points. Its count includes its share of the bonds, so a formally empty shell has one too.", "Energies are from the Fermi level, and states are counted down to −12 eV, or −17 for Ba 5p, Ga 4s and Ga 4p. A shell may have gaps between its marks, so its centre is a mean and needn't be a level. Weight in a distant band can pull a mark far out, and the centre too.", "Densities of states are of both spins, and are converged to about 5%, except beside narrow peaks and in dips. Those at the Fermi level are averaged over about 0.1 eV, so beside a steep edge they take in its tail.", "The rest of the states lies in shells that aren't named, such as most elements' outer s, or in no orbital, as between the atoms. Most metals' empty p shells aren't projected on, so their neighbours' counts and shares take in part of that weight.", "The empty d shell of Ba is projected on for the shares, and not for the counts.", "The d shell of Ba is wide enough to take in part of the neighbours' states, so its weight at the Fermi level can be too high.", "These states are calculated without spin–orbit coupling, which would split Ba 5p and Pt 5d."], "structure": {"cell": {"a": 4.3, "c": 29.509}, "sites": [["Ba", "3a", 0, 0, 0], ["Pd", "6c", 0, 0, 0.2273], ["Pt", "3b", 0, 0, 0.5], ["Ga", "6c", 0, 0, 0.1342], ["Ga", "6c", 0, 0, 0.4101]], "relaxed_in": "r²SCAN", "starting_structure": "a calculated one from the Alexandria database"}, "values": {"filled_shells": {"Ba 5p": {"electrons_per_atom": 5.9, "centre_eV": -13.77, "lower_mark_eV": -14.0, "upper_mark_eV": -13.3}, "Pd 4d": {"electrons_per_atom": 9.3, "centre_eV": -3.51, "lower_mark_eV": -5.4, "upper_mark_eV": -2.0}, "Pt 5d": {"electrons_per_atom": 9.0, "centre_eV": -4.05, "lower_mark_eV": -6.4, "upper_mark_eV": -2.1}, "Ga 4s": {"electrons_per_atom": 1.2, "centre_eV": -6.49, "lower_mark_eV": -9.6, "upper_mark_eV": -1.5}, "Ga 4p": {"electrons_per_atom": 2.2, "centre_eV": -3.56, "lower_mark_eV": -8.4, "upper_mark_eV": -0.6}}, "states_at_the_fermi_level_per_eV_per_atom": 0.32, "mean_states_per_eV_per_atom_in_ranges_from_the_fermi_level": {"−1.5 to 0 eV": 0.44, "−0.3 to 0 eV": 0.29, "0 to 0.3 eV": 0.37, "0 to 1.5 eV": 0.38}, "shares_at_the_fermi_level_percent": {"Ga 4p": 42, "Pd 4d": 17, "Ba 5d": 14, "Ga 4s": 10, "Pt 5d": 9, "the rest": 8}, "states_at_the_fermi_level_per_eV_per_atom_of_its_element": {"Ba 5d": 0.36, "Pd 4d": 0.21, "Pt 5d": 0.23, "Ga 4s": 0.063, "Ga 4p": 0.27}}, "ground_state": {"method": "r²SCAN", "program": "our DFT code", "energy_above_hull_meV_per_atom": 108, "magnetic_order": "none"}, "notes_on_the_results": {"notes": ["Within 1.5 eV of the Fermi level the density of states, per eV and atom and averaged over about 0.1 eV, is highest (0.54) at −1.00 eV. Within 1.5 eV of the Fermi level it is lowest (0.27) at −0.10 eV."]}, "run_times": {"this_property": ["Our DFT code, r²SCAN single point with density of states, 2 runs (8 atoms, 10×10×10 k-mesh, 18×18×18 k-mesh for the density of states): 23 to 28 s each on 16 vCPUs (AMD EPYC).", "Of these, the runs added for the analysis of the shells (methods run: r²SCAN) used 6.1 vCPU-minutes.", "Of these, the runs added for the analysis of the Fermi level (methods run: r²SCAN) used 7.5 vCPU-minutes.", "A calculation may also rest on runs that weren't added for it."]}}